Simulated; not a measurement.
{"film": "amorphous InGaZnO₄", "defect": "a proton", "series": "Protons in whole cells of amorphous In–Ga–Zn oxides, from film to film", "method": "Plane-wave PAW DFT in our DFT code, at the one k-point (¼, ¼, ¼) and at the film's own fixed lattice. r²SCAN found the structures, with the middle of a smooth cutoff at 330 eV in the searches and then at 540 eV. HSE06, DD-PBE0 and HISS are single points at those structures, at 510 eV. DD-PBE0 has 1/ε∞ = 0.276 of exact exchange, by the film's calculated ε∞, and HISS is a double range-separated hybrid. An even number of electrons was relaxed without spin, and then tested for a lower magnetic state in r²SCAN, but not in the hybrids. \"HSE06, relaxed\" has each structure converged again in HSE06. The search alone was at the k-point (½, ½, ½). A site is named by the metals about its O in the perfect film. The proton was relaxed from three starts on every O, and from more on the lower ones, with no anneal of the film. The hydride was relaxed in holes throughout the cell, and again about the lowest. A minimum or a hop wasn't kept if its atoms that move over 0.5 Å are 20 or more, and form a chain across the cell, and so join their own images. A glass can relax for good when it's disturbed. So at low or limiting minima the defect was undone and the film relaxed, and any gain of over 0.05 eV was added back there, and at each minimum that is nearer to that film than to the first. That test can miss a gain, so a low site may still owe some of its depth to one. It can also find a gain that a form hadn't taken, which puts that form too high. At −1, H was also searched throughout the cell as a hydroxyl beside two electrons that metals trap, mostly by drawing two metals together as the O between them made way. That search was at (¼, ¼, ¼), and passed over any form whose undoing left the glass itself lower. Each such form has its own correction for images. It had no hops, so how fast it arises is unknown. Hops between those minima were then tried in rounds, the likeliest to carry the flow first, by nudged elastic bands or from guessed saddles, and each saddle was converged and relaxed down both sides. It gets the lesser of their gains, and lies no lower than either. A converged elastic band also joins its own ends, at its top, and a low one that failed to was run longer, with twice the images. A band can step over a narrow saddle or a gain, or pass through a minimum or a hop that spans the cell, and so may join its ends too low. The search paired only minima whose O lie within 3.5 Å in the perfect film, and tried at most two hops between two O. But the film can shift two O together, so a last stage also allowed pairs whose O lie further apart, and any hop that was guessed to be low. It tried those that were likely to lower the way across, in up to six rounds. The long-range barrier is the top of the lowest way that was found from a site to its own periodic image, over the cell's lowest site, without the zero-point energy. The diffusivity D is that of one defect in equilibrium on the whole periodic network, as the mean of three axes. The search aims at the lowest way in any direction, so D is often that of one channel, which repeats from cell to cell. Rates are from harmonic transition-state theory with quantum modes and no thermal expansion, times Skodje and Truhlar's tunnelling factor for a parabolic barrier. A prefactor is one saddle's rate divided by exp(−barrier/kT), so it includes the zero-point energy, which the barrier leaves out. Every method's rate has r²SCAN's prefactor, in which any other mode within 15 cm⁻¹ of zero counts as 15. The modes are the whole cell's, at the search's settings. A site's share of the time includes its vibrations' free energy, and a rate from the lowest site counts only for that site's share. Only the sites and saddles that matter most were converged at 540 eV, and have their own hybrids and modes. The rest keep the search's energies, moved as those moved on average, though a hybrid can reorder them by a few tenths of an eV. A linear fit of ours, of the hybrids' energies to interatomic distances, then picked any further minima of charge +1 that a hybrid might put under the lowest, and up to three of those were converged too. One was passed over if it lay in another relaxed film, or if its own or a neighbour's undoing showed a gain in r²SCAN, or by that fit one of over half its depth in a hybrid. No value is the fit's. It also picked saddles to converge, where their assumed heights made a hybrid's way across seem too low or too high. A step's free energy is never taken as lower than that of either end. Where unconverged minima more than halved D in that way, the weightiest were converged too. A missed hop would make D too low, and a missed deeper site too high. A real film also has rarer and deeper sites than one cell, and other defects that trap, so fewer defects should move more slowly there. A formation energy has the Fermi level at the same method's conduction edge, with the atoms at rest, counts O from ½O₂ and H from ½H₂, and has Kumagai and Oba's correction for a charge's images, as the mean over the cell's converged structures at that charge. The level is the Fermi level at which the lowest forms that were found at the two charges tie, wherever they lie in the cell. It's counted from that edge, so one in the gap is negative. D at the edge is for the Fermi level at the conduction edge, if the proton freely becomes the cell's lowest hydride or, where that was searched, its lowest hydroxyl beside two trapped electrons, which are assumed not to move. It counts H's own three modes in each. A hydride can in fact hop, which may raise it by several decades where the (+1/−1) level is in the gap, while a lower form at −1 would lower it. In, Ga and Zn count as bonded to O within 2.65, 2.35 and 2.5 Å, and to H within 2.45, 2.2 and 2.25. A bond to O is broken or made if it passes that by 0.15 Å on both sides.", "film's_making": "The film is modelled by 8 cubic, periodic and stoichiometric cells of 168 atoms, with no surface and no hydrogen of their own. A learned potential cooled each from a melt, at 10 K/ps from 1,900 to 700 K, at no pressure. r²SCAN relaxed the cells to zero pressure, though a cube keeps a shear stress of about 1 GPa, and aged them: it put a vacancy (neutral, and +2) or a proton at each O, or a hydride beside each metal atom, relaxed, undid that and relaxed again, and kept any form that was over 0.04 eV lower with no O–O or metal–metal bond. A wider search can still find lower ones. A sputtered or ALD film isn't made so, and its structure may differ.", "known_errors": "In six cells of different compositions, r²SCAN's search went on with more starts at every O and about 70% more hops, but within its limits on which minima it pairs. That moved the barrier by at most 0.04 eV (3%), and D at 300 °C by at most 0.4 of a decade. An anneal by a learned potential, of 32 ps at up to 900 K, then led to a deeper site in two, by 0.12 and 0.18 eV (9 and 15% of the barrier, and about a decade in D), or in all six, by up to 0.5, if changes that span the cell count. In 14 cells the lowest site and the two weightiest saddles were converged again in a cell eight times as large, in r²SCAN at the lower cutoff and with no new search. The heights of 27 saddles moved by 0.12 eV (root mean square; 9% of the mean barrier), and by up to 0.3, while 1 didn't converge. None of those cells was of lowered density. Some of a site's depth in a hybrid may be a gain of the film's that r²SCAN lacks. The remaining tests were of single hops in such films. At the full cutoff and with opposite finite differences, 12 hops' r²SCAN prefactors moved by 0.08 of a decade (root mean square; 20%), but the harmonic approximation itself wasn't tested. At the same structures, 31 r²SCAN barriers differed in VASP by 0.05 eV (root mean square; 6%). Against the RPA at the same structures, 36 barriers of defects with H were on average 12% lower in r²SCAN, and 7 to 8% in HSE06 and DD-PBE0, while HISS's scattered by 12%. For 24 of bare vacancies, the root mean square difference was 5% in HSE06 and DD-PBE0, 10% in r²SCAN and 14% in HISS.", "lab_check": "For H⁺ in crystalline In₂O₃, HSE06's diffusivity at 450 °C was 6 times the measured one, within our bar of 30 times, but its activation energy was 44% (0.21 eV) too high, which misses our bar of 25%. In amorphous InGaZnO₄, HSE06's diffusivity (a geometric mean of eight cells) was off from four measured ones by a factor of 12 (from the logarithms' root mean square), within the bar of 30, being about 12 times too low at 100 °C and 19 times too high at 400. Its activation energy was 54% (0.44 eV) over the slope through those four, which misses the bar of 25%, and the other methods' were 46 to 68% over. The search was widened after the first comparison, in which HSE06 had a factor of 14 and 61%. The four are from one study, by way of a later paper's figure, of films rich in H whose ratio we took to be 1:1:1, and don't lie on one line: deuterium's slope up to 200 °C is 0.89 eV, and H's from 300 °C is 1.29. In crystalline ZnO, where we set no bar as measured slopes disagree, HSE06's diffusivity at 300 °C was about 85 times two measured ones, which traps may lower. Models of films' anneals and transistors' drift that were built on like calculations have missed their tests against measurements.", "cell": {"name": "cell 4", "atoms": "In24 Ga24 Zn24 O96", "side_Å": 12.96, "film's_density_g/cm³": 5.84, "defects_per_cm³": "5e+20"}, "search": "432 relaxations and 411 tried hops (51 of them in the last stage) gave 294 minima and 336 saddles that were kept. Of those, 2 sites and 21 tops were converged at 540 eV and kept, which in r²SCAN at 300 °C have 99% of the defect's time and 81% of the resistance. The main ones are given.", "lowest_sites": [{"site": "O 130 (Ga2Zn)", "hydrogen": [{"nearest_O_Å": 0.989, "next_O_Å": 1.7, "between_those_O_Å": 2.68, "nearest_O's_metals": "Zn at 1.98 Å (5 O), Ga at 2.01 Å (5 O), Zn at 2.25 Å (4 O)", "Bader_charge_e": 0.62}], "film's_change": {"furthest_move": "O by 1.11 Å", "move_over_0.5_Å": "1 O and 1 Ga", "bonds_broken": "1 Ga–O", "bonds_made": "1 Zn–O"}, "over_the_lowest_eV": {"r²SCAN": 0.0, "HSE06": 0.0, "DD-PBE0": 0.0, "HISS": 0.0, "HSE06, relaxed": 0.0}, "share_of_the_defect's_time_in_r²SCAN": {"100 °C": "100%", "400 °C": "95%"}}, {"site": "O 100 (InZn2)", "hydrogen": [{"nearest_O_Å": 0.982, "next_O_Å": 1.89, "between_those_O_Å": 2.79, "nearest_O's_metals": "Zn at 2.01 Å (4 O), Zn at 2.23 Å (5 O), In at 2.23 Å (5 O)", "Bader_charge_e": 0.61}], "film's_change": {"furthest_move": "In by 0.58 Å", "move_over_0.5_Å": "1 In", "bonds_broken": "1 In–O", "bonds_made": "1 In–O"}, "over_the_lowest_eV": {"r²SCAN": 0.26, "HSE06": 0.35, "DD-PBE0": 0.38, "HISS": 0.53, "HSE06, relaxed": 0.35}, "share_of_the_defect's_time_in_r²SCAN": {"100 °C": "0%", "400 °C": "3%"}}], "lowest_way_across_in_r²SCAN": {"steps": 16, "sites": "O 121 (InGaZn), O 146 (InGaZn2), O 83 (InGaZn), O 91 (In2Ga), O 117 (In3Ga), O 139 (InGa2), O 121 (InGaZn)"}, "limiting_steps": [{"step": "the proton turns on its O", "top": "a saddle", "sites": ["In3Ga"], "H_moves_Å": 2.46, "film's_change": {"furthest_move": "O by 0.68 Å", "move_over_0.5_Å": "1 O", "bonds_made": "1 Ga–O"}, "hydrogen": [{"nearest_O_Å": 0.96, "next_O_Å": 1.96, "between_those_O_Å": 2.75, "nearest_O's_metals": "In at 2.19 Å (6 O), Ga at 2.23 Å (6 O), In at 2.41 Å (6 O)", "Bader_charge_e": 0.53}], "atoms_within_3.5_Å_of_the_moving_H_xyz": "H 0.00 0.00 0.00; O -0.68 -0.10 -0.67; O 1.58 1.11 0.31; In 1.90 -0.89 0.73; In -0.30 2.20 -0.09; In -0.50 -2.22 -1.19; O 0.62 -0.85 2.39; O 1.97 -1.48 -1.34; O -0.91 1.98 1.85; O 0.64 -2.84 0.55; Ga -1.25 0.65 -2.69; O -0.68 2.37 -2.14; In 0.22 0.95 3.34; O -1.56 -1.29 -2.83", "imaginary_wavenumber_cm⁻¹": 675, "over_the_lowest_site_eV": {"r²SCAN": 1.4, "HSE06": 1.39, "DD-PBE0": 1.4, "HISS": 1.38, "HSE06, relaxed": 1.38}, "prefactor_from_r²SCAN's_lowest_site_THz": {"100 °C": 240.0, "200 °C": 230.0, "300 °C": 240.0, "400 °C": 240.0}, "share_of_the_network's_resistance_in_r²SCAN": {"100 °C": "31%", "400 °C": "17%"}}, {"step": "the proton turns on its O", "top": "a saddle", "sites": ["In3Ga"], "H_moves_Å": 2.43, "film's_change": {"furthest_move": "O by 0.57 Å", "move_over_0.5_Å": "1 O"}, "hydrogen": [{"nearest_O_Å": 0.963, "next_O_Å": 1.93, "between_those_O_Å": 2.72, "nearest_O's_metals": "In at 2.18 Å (5 O), Ga at 2.23 Å (6 O), In at 2.36 Å (6 O)", "Bader_charge_e": 0.55}], "atoms_within_3.5_Å_of_the_moving_H_xyz": "H 0.00 0.00 0.00; O -0.70 -0.06 -0.66; O 1.51 1.15 0.36; In -0.39 2.21 -0.05; In 1.96 -0.88 0.63; O 0.59 -0.75 2.31; In -0.68 -2.18 -1.14; O 0.64 -2.69 0.49; O 2.28 -1.42 -1.41; O -0.97 2.14 1.91; Ga -1.34 0.69 -2.66; O -0.73 2.42 -2.11; In 0.17 0.99 3.32", "imaginary_wavenumber_cm⁻¹": 639, "over_the_lowest_site_eV": {"r²SCAN": 1.34, "HSE06": 1.41, "DD-PBE0": 1.42, "HISS": 1.51, "HSE06, relaxed": 1.4}, "prefactor_from_r²SCAN's_lowest_site_THz": {"100 °C": 27.0, "200 °C": 24.0, "300 °C": 22.0, "400 °C": 22.0}, "share_of_the_network's_resistance_in_r²SCAN": {"100 °C": "22%", "400 °C": "4%"}}, {"step": "the proton moves to another O", "top": "a saddle", "sites": ["In2GaZn", "In3"], "H_moves_Å": 1.22, "film's_change": {"furthest_move": "O by 0.64 Å", "move_over_0.5_Å": "1 O", "bonds_made": "1 Zn–O"}, "hydrogen": [{"nearest_O_Å": 1.206, "next_O_Å": 1.25, "between_those_O_Å": 2.38, "nearest_O's_metals": "In at 2.08 Å (4 O), In at 2.18 Å (6 O), In at 2.30 Å (5 O)", "Bader_charge_e": 0.59}], "atoms_within_3.5_Å_of_the_moving_H_xyz": "H 0.00 0.00 0.00; O 0.85 -0.82 -0.25; O -0.52 1.12 -0.16; In 1.34 0.92 -1.47; Ga -1.85 0.48 -1.38; In 1.72 0.10 1.67; O -0.18 -0.32 2.47; O -2.01 -1.27 -0.78; In -0.33 -2.46 -0.74; O 2.47 1.43 0.23; O -0.44 0.48 -2.79; In -1.76 2.56 0.92; O 0.00 2.71 2.19", "imaginary_wavenumber_cm⁻¹": 979, "over_the_lowest_site_eV": {"r²SCAN": 1.32, "HSE06": 1.44, "DD-PBE0": 1.48, "HISS": 1.6, "HSE06, relaxed": 1.44}, "prefactor_from_r²SCAN's_lowest_site_THz": {"100 °C": 710.0, "200 °C": 270.0, "300 °C": 160.0, "400 °C": 110.0}, "share_of_the_network's_resistance_in_r²SCAN": {"100 °C": "5%", "400 °C": "12%"}}, {"step": "the proton turns on its O", "top": "a saddle", "sites": ["GaZn2"], "H_moves_Å": 2.66, "film's_change": {"furthest_move": "O by 0.72 Å", "move_over_0.5_Å": "1 O"}, "hydrogen": [{"nearest_O_Å": 0.968, "next_O_Å": 2.32, "between_those_O_Å": 2.83, "nearest_O's_metals": "Ga at 1.87 Å (4 O), Zn at 1.91 Å (4 O)", "Bader_charge_e": 0.57}], "atoms_within_3.5_Å_of_the_moving_H_xyz": "H 0.00 0.00 0.00; O 0.22 0.61 0.72; Ga 1.42 -0.45 1.68; Zn -0.90 2.08 0.23; O 1.73 -0.22 -1.53; Zn 0.32 -1.58 -1.82; O -2.36 -0.51 -1.08; O 0.76 -2.15 1.66; O -0.79 2.04 -1.86; Zn 0.89 1.18 -2.54; O -0.56 -3.03 -0.85; O -0.62 -0.42 -3.12; Ga -2.07 0.78 -2.42; O 3.10 -0.13 1.06; Zn 3.16 0.90 -0.59; O -1.63 0.61 2.95", "imaginary_wavenumber_cm⁻¹": 457, "over_the_lowest_site_eV": {"r²SCAN": 1.42, "HSE06": 1.47, "DD-PBE0": 1.5, "HISS": 1.59, "HSE06, relaxed": 1.47}, "prefactor_from_r²SCAN's_lowest_site_THz": {"100 °C": 1100.0, "200 °C": 1100.0, "300 °C": 1000.0, "400 °C": 1000.0}, "share_of_the_network's_resistance_in_r²SCAN": {"100 °C": "5%", "400 °C": "1%"}, "sets_the_barrier_in": ["HSE06", "HSE06, relaxed"]}, {"step": "the proton moves to another O", "top": "a saddle", "sites": ["InGaZn", "In2Ga"], "H_moves_Å": 1.76, "film's_change": {"furthest_move": "O by 0.44 Å"}, "hydrogen": [{"nearest_O_Å": 1.202, "next_O_Å": 1.27, "between_those_O_Å": 2.39, "nearest_O's_metals": "Ga at 1.84 Å (4 O), Zn at 2.02 Å (4 O), In at 2.52 Å (6 O)", "Bader_charge_e": 0.61}], "atoms_within_3.5_Å_of_the_moving_H_xyz": "H 0.00 0.00 0.00; O 0.66 0.24 -0.98; O -0.74 -0.78 0.68; In -1.53 -0.93 -1.40; Ga 0.58 -2.22 0.34; O 1.88 -1.05 1.20; Zn 2.53 0.26 -0.22; O -0.38 2.74 0.55; Ga 0.43 1.02 -2.63; O -0.70 -2.87 -1.03; O -2.77 0.79 -1.37; In -1.61 -0.40 2.77; Zn -1.92 2.51 -0.69; O 1.78 -2.56 -1.14; O 2.62 2.19 -0.05; O -0.77 -0.26 -3.34; Zn 1.64 -0.08 3.06", "imaginary_wavenumber_cm⁻¹": 1103, "over_the_lowest_site_eV": {"r²SCAN": 1.33, "HSE06": 1.47, "DD-PBE0": 1.53, "HISS": 1.74, "HSE06, relaxed": 1.47}, "prefactor_from_r²SCAN's_lowest_site_THz": {"100 °C": 11000.0, "200 °C": 3000.0, "300 °C": 1400.0, "400 °C": 910.0}, "share_of_the_network's_resistance_in_r²SCAN": {"100 °C": "0%", "400 °C": "2%"}, "sets_the_barrier_in": ["DD-PBE0"]}, {"step": "the film rearranges about the defect", "top": "a saddle", "sites": ["InGaZn"], "H_moves_Å": 0.36, "film's_change": {"furthest_move": "O by 1.26 Å", "move_over_0.5_Å": "1 O and 1 Zn", "bonds_broken": "1 In–O and 1 Zn–O"}, "hydrogen": [{"nearest_O_Å": 0.983, "next_O_Å": 2.15, "between_those_O_Å": 3.12, "nearest_O's_metals": "Ga at 1.95 Å (4 O), Zn at 2.10 Å (4 O), In at 2.33 Å (6 O)", "Bader_charge_e": 0.6}], "atoms_within_3.5_Å_of_the_moving_H_xyz": "H 0.00 0.00 0.00; O 0.40 -0.74 0.50; O -0.95 1.46 -1.26; Ga -0.74 -2.29 0.16; O -2.25 -1.28 -0.20; Ga -0.99 2.39 0.27; In 2.08 -1.33 -1.02; Zn 0.95 -0.60 2.53; O 0.62 2.55 1.09; Zn -2.45 0.40 -1.40; O 2.66 0.71 -0.76; Ga 2.21 1.72 0.67; Zn -2.40 -0.35 1.64; O 0.98 -0.79 -2.73; O -2.30 1.60 1.37; O 0.46 -2.95 -1.06; O -0.96 -0.88 3.05; O 2.21 0.82 2.36", "imaginary_wavenumber_cm⁻¹": 95, "over_the_lowest_site_eV": {"r²SCAN": 1.38, "HSE06": 1.54, "DD-PBE0": 1.58, "HISS": 1.73, "HSE06, relaxed": 1.53}, "prefactor_from_r²SCAN's_lowest_site_THz": {"100 °C": 230.0, "200 °C": 200.0, "300 °C": 190.0, "400 °C": 180.0}, "share_of_the_network's_resistance_in_r²SCAN": {"100 °C": "2%", "400 °C": "0%"}, "sets_the_barrier_in": ["r²SCAN"]}, {"step": "the proton moves to another O", "top": "a saddle", "sites": ["In3", "GaZn2"], "H_moves_Å": 2.73, "film's_change": {"furthest_move": "O by 0.31 Å"}, "hydrogen": [{"nearest_O_Å": 1.18, "next_O_Å": 1.34, "between_those_O_Å": 2.5, "nearest_O's_metals": "Zn at 1.93 Å (4 O), Ga at 2.02 Å (4 O), Zn at 2.10 Å (4 O)", "Bader_charge_e": 0.61}], "atoms_within_3.5_Å_of_the_moving_H_xyz": "H 0.00 0.00 0.00; O 0.28 -1.15 0.03; O -0.12 1.29 -0.33; Zn -1.56 -1.72 0.20; In 1.95 1.30 0.01; Zn 0.72 -1.13 -2.02; O -2.70 -0.07 0.06; O 1.81 0.80 2.07; O 2.27 0.04 -1.90; O -0.74 -0.36 -2.88; In -0.90 1.63 -2.48; Ga 1.33 -2.85 0.24; O -1.79 -1.91 2.14; Zn 0.33 1.35 3.17; In -0.98 3.31 0.31", "imaginary_wavenumber_cm⁻¹": 1069, "over_the_lowest_site_eV": {"r²SCAN": 1.35, "HSE06": 1.49, "DD-PBE0": 1.53, "HISS": 1.7, "HSE06, relaxed": 1.48}, "prefactor_from_r²SCAN's_lowest_site_THz": {"100 °C": 4300.0, "200 °C": 1200.0, "300 °C": 600.0, "400 °C": 380.0}, "share_of_the_network's_resistance_in_r²SCAN": {"100 °C": "0%", "400 °C": "0%"}, "sets_the_barrier_in": ["HISS"]}], "long-range_barrier_eV": {"r²SCAN": 1.38, "HSE06": 1.47, "DD-PBE0": 1.52, "HISS": 1.7, "HSE06, relaxed": 1.47}, "its_range_across_methods": {"eV": 0.31, "percent_of_their_mean": 21}, "that_barrier_plus_the_lowest_site's_formation_energy_eV": {"r²SCAN": 0.16, "HSE06": 0.36, "DD-PBE0": 0.78, "HISS": 0.8, "HSE06, relaxed": 0.39}, "level_(+1/−1)_between_the_lowest_forms,_with_H⁻_alone_at_−1,_from_the_conduction_edge_eV": {"r²SCAN": 1.03, "HSE06": 0.89, "DD-PBE0": 0.49, "HISS": 0.55, "HSE06, relaxed": 0.86}, "that_level_with_the_lower_of_H⁻_and_a_hydroxyl_beside_two_trapped_electrons_eV": {"r²SCAN": 0.78, "HSE06": 0.6, "DD-PBE0": 0.24, "HISS": 0.43, "HSE06, relaxed": 0.57}, "methods_agree_on_that_one's_sign": true, "note_on_it": "In r²SCAN it rests on a shallow trap, whose electrons the band may take in a larger cell.", "diffusivity": {"100 °C": {"log10_of_D_in_cm²/s": {"r²SCAN": -17.9, "HSE06": -18.9, "DD-PBE0": -19.4, "HISS": -21.9, "HSE06, relaxed": -18.7}, "range_in_decades": 4.0, "log10_of_D_at_the_edge": "the same", "proton's_over_deuteron's_in_r²SCAN": 1.9}, "200 °C": {"log10_of_D_in_cm²/s": {"r²SCAN": -14.1, "HSE06": -15.0, "DD-PBE0": -15.5, "HISS": -17.4, "HSE06, relaxed": -15.0}, "range_in_decades": 3.3, "log10_of_D_at_the_edge": "the same", "proton's_over_deuteron's_in_r²SCAN": 1.9}, "300 °C": {"log10_of_D_in_cm²/s": {"r²SCAN": -11.7, "HSE06": -12.5, "DD-PBE0": -12.9, "HISS": -14.5, "HSE06, relaxed": -12.4}, "range_in_decades": 2.8, "log10_of_D_at_the_edge": "the same", "proton's_over_deuteron's_in_r²SCAN": 1.8}, "400 °C": {"log10_of_D_in_cm²/s": {"r²SCAN": -10.0, "HSE06": -10.7, "DD-PBE0": -11.0, "HISS": -12.4, "HSE06, relaxed": -10.7}, "range_in_decades": 2.4, "log10_of_D_at_the_edge": "the same", "proton's_over_deuteron's_in_r²SCAN": 1.7}}, "Arrhenius_fit_of_D": {"activation_energy_eV": {"r²SCAN": 1.32, "HSE06": 1.35, "DD-PBE0": 1.4, "HISS": 1.58, "HSE06, relaxed": 1.34}, "log10_of_D0_in_cm²/s": {"r²SCAN": -0.1, "HSE06": -0.6, "DD-PBE0": -0.5, "HISS": -0.5, "HSE06, relaxed": -0.6}}, "notes": ["The defect was undone at 63 minima of charge +1, and the film gained under 0.05 eV at each.", "The last stage ended with some hops still worth trying.", "At 1 of the converged sites and tops the run in relaxed HSE06 failed or moved away, so the HSE06 single point stands in, plus the others' mean change on relaxing."], "run_times": ["rough r²SCAN relaxations of a search, in our DFT code, 3 runs (168 atoms): 40 to 56 s each on 4 vCPUs (AMD EPYC).", "rough r²SCAN searches for saddles, from guesses or nudged elastic bands, with their descents, in our DFT code, 15 runs (169 atoms): 733 to 2,431 s each on 4 vCPUs (AMD EPYC, Intel Xeon).", "rough r²SCAN searches for saddles, from guesses or nudged elastic bands, with their descents, in our DFT code, 96 runs (169 atoms): 30 to 179 s each on one H200.", "rough r²SCAN relaxations of a search, in our DFT code, 61 runs (168 atoms): 7 to 18 s each on one H200.", "rough r²SCAN searches for saddles, from guesses or nudged elastic bands, with their descents, in our DFT code, 9 runs (169 atoms): 43 to 129 s each on one H100.", "rough r²SCAN searches for saddles, from guesses or nudged elastic bands, with their descents, in our DFT code, 51 runs (169 atoms): 76 to 1,374 s each on 8 vCPUs (AMD EPYC, Intel Xeon).", "rough r²SCAN relaxations of a search, in our DFT code, 5 runs (168 atoms): 62 to 315 s each on 8 vCPUs (AMD EPYC, Intel Xeon).", "r²SCAN relaxation and single point, in our DFT code, 2 runs (169 atoms): 16 to 18 s each on one H200.", "single points in HSE06, DD-PBE0, HISS, with the search for lower states, in our DFT code, 9 runs (169 atoms): 39 to 50 s each on one H200.", "HSE06 relaxation and single point, in our DFT code (169 atoms): 21 s on one H200.", "the whole cell's rough r²SCAN force constants, by finite differences, in our DFT code, 11 runs (169 atoms): 123 to 166 s each on one H200.", "HSE06 relaxation and single point, in our DFT code (169 atoms): 27 s on one H100.", "r²SCAN saddle search and single point, in our DFT code, 9 runs (169 atoms): 13 to 21 s each on one H200.", "HSE06 saddle search and single point, in our DFT code, 10 runs (169 atoms): 26 to 63 s each on one H200.", "single points in HSE06, DD-PBE0, HISS, with the search for lower states, in our DFT code, 14 runs (169 atoms): 41 to 72 s each on one H100.", "r²SCAN saddle search and single point, in our DFT code, 2 runs (169 atoms): 18 to 20 s each on one H100.", "HSE06 saddle search and single point, in our DFT code, 10 runs (169 atoms): 31 to 45 s each on one H100.", "the whole cell's rough r²SCAN force constants, by finite differences, in our DFT code, 12 runs (169 atoms): 146 to 175 s each on one H100.", "the molecule H₂ in each method, in our DFT code (2 atoms): 114 s on 8 vCPUs (AMD EPYC).", "r²SCAN saddle search and single point, in our DFT code, 10 runs (169 atoms): 203 to 418 s each on 8 vCPUs (AMD EPYC, Intel Xeon)."]}